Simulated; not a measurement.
{"formula": "ZnS2", "space_group": "Pa-3", "property": "the gap and the moments in HISS, a hybrid with two range separations", "method": {"name": "a middle-range hybrid, starting from the crystal as relaxed in r²SCAN", "program": "dft", "run_in": "HISS", "in_general": "HISS has exact exchange only at middle range (Lucero et al., 2012). Spin–orbit coupling and zero-point motion are left out. Allowing for those, in our tests it usually beat HSE06 in main-group semiconductors above 1.5 eV (tetrahedral ones mostly within 0.3), copper and silver halides, and wide-gap ionic crystals, though there it stays too narrow. Narrower gaps were too wide, and transition-metal oxides' by up to 3 eV. The DFT code gives the levels and the moments, and our own scripts find the band edges among them.", "caveats": ["The authors of HISS fitted its three parameters partly to the band gaps of a small set of solids, and this crystal may have been among them."]}, "notes": ["The DFT code calculated the crystal as relaxed in r²SCAN, with no atom moved, in HISS, which has exact exchange only at middle range, on PBE: at most 36%, where two electrons are 0.8 Å apart, and none where they meet or are far apart."], "structure": {"cell": {"a": 5.949}, "sites": [["Zn", "4a", 0, 0, 0], ["S", "8c", 0.3994, 0.3994, 0.3994]], "relaxed_in": "r²SCAN", "starting_structure": "a calculated one from the Materials Project"}, "values": {"band_gap_by_HISS_in_eV": 3.03, "excess_of_the_least_direct_gap_over_the_band_gap_by_HISS_in_eV": 0.37}, "notes_on_the_results": {"notes": ["Band gap (HISS): 3.03 eV, indirect, from Γ to a point near k = (0.23, 0.23, 0.23). The least direct gap is 3.40 eV, at Γ. r²SCAN's own gap is 1.81 eV, and its least direct gap is 2.01 eV. Here k is in the reciprocal axes of the conventional cell."]}, "run_times": {"this_calculation": ["HISS single point with band energies (12 atoms, 54 k-points, bands at 3 k-points): 75 s on 16 vCPUs (Intel Xeon)."]}}